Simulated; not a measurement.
{"material": "amorphous Ge₁₅Sb₈Te₇₇", "family": "selector and phase-change alloys", "design": {"base": "Te", "second": "Sb", "second_percent": 8, "third": "Ge", "third_percent": 15, "fourth": null, "fourth_percent": 0}, "nominal_atomic_percent": {"Ge": 15.0, "Sb": 8.0, "Te": 77.0}, "method": "One cell of this glass, which learned potentials quenched from the melt and DFT then relaxed. One cell's values scatter about the glass's. The melts were cooled under a load, which was chosen to bring six trial glasses near their measured densities. So fast a quench leaves more disorder than a real glass has, and the composition may really crystallise or unmix. VASP then calculated the cells in r²SCAN+rVV10 at one k-point, without spin. A cell counts as relaxed if no force is over 0.15 eV/Å. A learned potential proposes how the ions follow a strain or a field, and directions in which it slides are pinned. That can leave one cell's modulus a fifth too high. The moduli are Voigt's averages, an upper bound. Neighbours are counted within 0.4 Å of the sum of their covalent radii but not across four-membered rings, and their means are over the atoms. The mean bond length averages each kind of bond's median. The formation energy is from the elements' crystals and molecules, whose runs had their own cutoff and k-meshes, with no correction. The electrons' responses are plain r²SCAN's. The spectrum is of independent electrons on a finer mesh, with the empty bands raised by HSE06's shift. Tauc's line is fitted where α is 100,000 to 400,000 per cm. The index is at 1550 nm, from that spectrum alone. The index leaves out the defects' absorption, below the Tauc gap or under 0.25 eV in r²SCAN. A nearly gapless cell's index can be a fifth from the others'.", "check_against_measurements": {"summary": "Against measurements on chalcogenide films and glasses, this method's mean error, and its root-mean-square error in a change, were: density 3% low and 4% (32 cases, and 1 with no value); Young's modulus 14% low and 20% (32 cases); index 7% high and 11% (18 cases); dielectric constant κ 4% high and 24% (8 cases, and 2 with no value); Tauc gap 22% low and 29% (27 cases). Over amorphous materials of all sorts, they were 1% high and 2% for 50 bond lengths, and 1% high and 13% for 53 coordination numbers. Between like materials the Tauc gap did no better than predicting no change. There were too few cases to judge dielectric constant κ. No formation energy or thermal conductivity was compared.", "properties": {"density": {"bar": "met", "least_change_taken_as_resolved": "10%"}, "Young's modulus": {"bar": "missed, with an error in a change of 20%, against a bar of 13% and 44% for predicting no change", "least_change_taken_as_resolved": "22%"}, "refractive index": {"bar": "missed, with an error in a change of 11%, against a bar of 3.5% and 22% for predicting no change", "least_change_taken_as_resolved": "13%"}, "mean bond length": {"bar": "missed, with an error in a change of 2.7% among films, against a bar of 2% and 22% for predicting no change", "least_change_taken_as_resolved": "4%"}, "mean coordination number": {"bar": "missed, with an error in a change of 13% (15% among films), against a bar of 10% and 69% for predicting no change", "least_change_taken_as_resolved": "17%"}}, "failed": {"Tauc gap, between like materials": "an error in a change of 29%, against a bar of 9% and 24% for predicting no change"}}, "atoms_in_the_cell": {"Ge": 15, "Sb": 8, "Te": 77}, "density_g_per_cm3": 5.644, "youngs_modulus_gpa": 18.24, "mean_coordination": 2.48, "mean_bond_length_angstrom": 2.789, "formation_energy_ev_per_atom": 0.07, "bulk_modulus_gpa": 16.049, "shear_modulus_gpa": 6.959, "failures": [], "structure_from_the_learned_potential": {"cubic_cell_side_angstrom": 14.977, "positions_angstrom": {"Ge": [[12.424, 2.805, 8.554], [2.043, 13.703, 12.114], [0.635, 1.457, 14.132], [6.257, 3.817, 13.334], [4.323, 6.178, 11.37], [1.539, 2.667, 7.777], [5.612, 0.699, 6.499], [13.454, 14.75, 11.081], [0.823, 5.548, 4.465], [5.464, 11.708, 12.518], [10.168, 5.713, 7.599], [2.915, 13.853, 0.793], [3.841, 3.961, 5.465], [1.418, 7.165, 1.337], [7.347, 7.338, 5.034]], "Sb": [[11.769, 14.858, 14.497], [14.04, 13.919, 2.288], [3.964, 9.964, 9.586], [4.123, 6.628, 1.423], [7.796, 3.276, 9.52], [9.49, 2.471, 5.928], [7.115, 12.762, 1.878], [2.715, 7.164, 7.528]], "Te": [[3.479, 0.322, 13.589], [10.963, 11.485, 13.174], [3.378, 13.148, 4.207], [3.47, 6.399, 4.507], [9.481, 1.089, 0.748], [5.519, 8.302, 7.649], [0.576, 8.337, 14.163], [2.768, 10.228, 2.298], [9.807, 4.776, 13.877], [7.313, 13.72, 5.96], [12.943, 13.667, 8.751], [12.0, 11.361, 10.488], [5.509, 1.452, 8.987], [7.291, 6.18, 13.812], [3.736, 4.392, 8.06], [2.817, 11.201, 12.219], [0.742, 11.724, 0.755], [3.105, 14.926, 6.315], [14.705, 6.463, 6.806], [10.801, 11.724, 6.785], [4.035, 3.651, 11.956], [12.103, 7.934, 12.325], [11.064, 0.472, 11.837], [7.162, 5.817, 2.797], [11.441, 5.784, 2.877], [12.977, 2.443, 14.94], [11.605, 11.317, 2.757], [14.556, 13.469, 13.201], [14.341, 5.711, 12.771], [4.842, 14.785, 2.423], [13.468, 9.966, 0.893], [8.06, 2.301, 12.25], [1.909, 14.773, 9.792], [5.233, 12.344, 8.477], [7.582, 14.408, 14.591], [1.767, 10.162, 7.347], [11.831, 4.147, 6.246], [1.41, 4.287, 14.134], [5.992, 2.642, 0.691], [5.849, 13.797, 10.894], [11.233, 6.914, 14.966], [7.874, 4.89, 6.724], [1.402, 2.961, 5.056], [0.187, 4.863, 1.739], [0.075, 12.953, 4.794], [0.154, 1.817, 10.975], [14.616, 10.711, 11.152], [2.183, 7.313, 10.392], [12.749, 3.426, 12.242], [6.5, 6.28, 9.981], [14.782, 4.476, 8.788], [3.637, 3.799, 1.534], [12.731, 1.536, 3.196], [8.6, 14.872, 3.729], [13.142, 10.969, 5.392], [10.584, 8.249, 7.391], [5.264, 11.37, 0.13], [14.544, 9.121, 8.882], [10.458, 4.957, 10.082], [6.313, 9.529, 3.387], [9.872, 7.715, 10.754], [9.652, 1.258, 8.551], [8.635, 10.851, 5.116], [8.616, 12.503, 11.907], [9.37, 4.055, 2.924], [11.415, 0.144, 5.225], [5.935, 2.607, 4.712], [8.374, 8.532, 1.545], [1.201, 0.777, 1.838], [0.884, 8.598, 3.514], [4.598, 10.438, 5.968], [6.292, 9.35, 11.555], [9.403, 11.096, 0.811], [4.403, 7.611, 13.591], [8.358, 10.534, 9.944], [13.749, 0.923, 7.041], [9.946, 8.265, 4.586]]}}, "structure_relaxed_by_dft": {"cubic_cell_side_angstrom": 15.18, "positions_angstrom": {"Ge": [[12.7, 2.918, 8.694], [2.069, 14.056, 12.177], [0.505, 1.457, 14.361], [6.503, 3.919, 13.579], [4.485, 6.396, 11.567], [1.48, 2.483, 7.802], [5.67, 0.649, 6.67], [13.635, 15.023, 11.259], [0.94, 5.586, 4.503], [5.666, 12.252, 13.031], [10.246, 5.815, 7.838], [2.806, 14.09, 0.688], [3.882, 3.904, 5.586], [1.411, 7.167, 1.258], [7.563, 7.488, 5.23]], "Sb": [[11.682, 15.139, 14.739], [14.047, 14.056, 2.272], [4.024, 10.246, 9.825], [4.112, 6.735, 1.383], [7.781, 3.371, 9.767], [9.539, 2.582, 6.112], [7.125, 12.735, 1.711], [2.851, 7.25, 7.727]], "Te": [[3.304, 0.557, 13.773], [11.073, 11.694, 12.934], [3.612, 13.366, 4.204], [3.61, 6.315, 4.599], [9.242, 0.913, 0.681], [5.57, 8.579, 7.894], [0.598, 8.391, 14.296], [2.708, 10.276, 2.405], [10.045, 4.848, 14.169], [7.369, 13.811, 6.257], [13.185, 13.97, 8.901], [12.463, 11.48, 10.524], [5.344, 1.509, 9.21], [7.536, 6.313, 13.997], [3.804, 4.232, 8.168], [3.065, 11.678, 12.584], [0.683, 11.798, 0.837], [3.169, 15.076, 6.318], [15.045, 6.475, 6.865], [10.978, 12.03, 6.805], [4.277, 3.867, 12.183], [12.327, 8.065, 12.482], [11.203, 0.526, 12.015], [7.345, 5.955, 2.976], [11.538, 5.867, 2.937], [12.955, 2.489, 0.046], [11.703, 11.514, 2.578], [14.793, 13.619, 13.222], [14.478, 5.731, 12.985], [4.875, 14.886, 2.254], [13.653, 10.089, 0.786], [8.119, 2.24, 12.402], [1.832, 15.162, 9.851], [5.16, 12.513, 8.413], [7.533, 14.287, 14.541], [1.818, 10.008, 7.426], [11.912, 4.275, 6.439], [1.376, 4.243, 14.302], [6.269, 2.82, 0.763], [6.059, 14.235, 10.525], [11.486, 6.932, 0.035], [7.963, 4.972, 6.905], [1.446, 2.919, 5.089], [0.238, 4.852, 1.7], [14.976, 13.231, 4.852], [0.076, 1.978, 11.224], [15.055, 10.824, 11.252], [2.258, 7.355, 10.566], [12.903, 3.426, 12.496], [6.584, 6.572, 10.072], [15.055, 4.474, 8.865], [3.801, 3.863, 1.428], [12.758, 1.441, 3.207], [8.742, 14.83, 4.026], [13.314, 11.167, 5.564], [10.559, 8.377, 7.77], [5.436, 11.015, 0.271], [14.821, 9.023, 9.133], [10.462, 5.061, 10.352], [6.564, 9.523, 3.499], [10.01, 7.756, 11.036], [9.57, 1.376, 8.716], [8.882, 10.972, 5.165], [9.235, 12.996, 11.195], [9.461, 4.132, 3.033], [11.359, 0.119, 5.244], [6.017, 2.553, 4.851], [8.64, 8.564, 1.684], [1.087, 0.722, 1.843], [0.808, 8.562, 3.445], [4.531, 10.491, 5.921], [6.405, 9.903, 11.777], [9.557, 11.139, 0.754], [4.705, 7.73, 13.842], [8.34, 10.755, 9.915], [13.958, 1.042, 7.18], [10.202, 8.378, 4.866]]}}, "run_times": ["melt and quench on a learned NEP in LAMMPS, and an anneal on PET-MAD-S 1.6, 6 runs (100 atoms): 1,085 to 1,321 s each on 4 vCPUs (AMD EPYC).", "r²SCAN+rVV10 relaxation in VASP, 6 runs (100 atoms): 584 to 5,148 s each on 16 vCPUs (AMD EPYC, Intel Xeon).", "r²SCAN response to a field in VASP, with no result, 2 runs: 140 to 162 s each on 16 vCPUs (AMD EPYC).", "r²SCAN+rVV10 elastic constants in VASP, 5 runs (100 atoms): 693 to 1,786 s each on 16 vCPUs (AMD EPYC, Intel Xeon).", "HSE06 levels in VASP, 3 runs (100 atoms): 282 to 324 s each on 16 vCPUs (AMD EPYC).", "r²SCAN optical spectrum in VASP, 3 runs (100 atoms): 753 to 1,249 s each on 16 vCPUs (AMD EPYC, Intel Xeon).", "r²SCAN response to a field in VASP (100 atoms): 10,703 s on 16 vCPUs (AMD EPYC).", "r²SCAN+rVV10 force constants in VASP (100 atoms): 614 s on 16 vCPUs (Intel Xeon)."]}